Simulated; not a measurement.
{"formula": "RbNTeO3F4", "space_group": "P-1", "property": "refractive index and optical absorption", "method": {"name": "r²SCAN by independent particles, moved to HSE06's gap, without excitons, local fields, phonons or spin–orbit coupling", "program": "dft", "known_error": "In our tests on 54 crystals with direct gaps over 1.2 eV, it missed the refractive index measured below the gap by 3% on average, while Abbe numbers were about a quarter too high, and absorption near the edge was often only half the measured."}, "notes": ["If p, d or f levels of Te form a band edge, spin–orbit coupling mixes them, which can brighten a weak or forbidden transition, though not one that parity forbids, and can shrink the spread between polarisations.", "The nitrate ion also absorbs light near 4.1 eV, by an excitation within the ion, which a band gap leaves out (in water at 303 nm: Holliman et al., 2017, Sci. Rep. 7, 11105).", "Coordinates of k are in the reciprocal axes of the conventional cell.", "The remaining notes are on the crystal's structure and ground state.", "The gap in r²SCAN is typically 20 to 30% too narrow, by our tests."], "structure": {"cell": {"a": 8.92, "b": 9.091, "c": 9.457, "alpha": 76.5, "beta": 74.16, "gamma": 61.74}, "sites": [["Rb", "2i", 0.091, 0.141, 0.1409], ["Rb", "2i", 0.391, 0.3454, 0.7548], ["N", "2i", 0.1541, 0.5265, 0.149], ["N", "2i", 0.313, 0.0006, 0.5045], ["Te", "2i", 0.1191, 0.6706, 0.4233], ["Te", "2i", 0.3974, 0.8303, 0.812], ["O", "2i", 0.0398, 0.672, 0.1377], ["O", "2i", 0.1835, 0.4202, 0.0723], ["O", "2i", 0.2312, 0.0214, 0.6407], ["O", "2i", 0.2492, 0.1118, 0.4066], ["O", "2i", 0.25, 0.4817, 0.2476], ["O", "2i", 0.4495, 0.8723, 0.4812], ["F", "2i", 0.0982, 0.5035, 0.598], ["F", "2i", 0.1099, 0.7943, 0.5667], ["F", "2i", 0.1663, 0.9364, 0.9141], ["F", "2i", 0.2204, 0.8127, 0.2843], ["F", "2i", 0.3103, 0.6717, 0.8012], ["F", "2i", 0.3535, 0.54, 0.4428], ["F", "2i", 0.4013, 0.0202, 0.8792], ["F", "2i", 0.4404, 0.7108, 0.0025]], "relaxed_in": "r²SCAN", "starting_structure": "a calculated one from the Materials Project"}, "values": {"refractive_index_at_long_wavelengths": 1.59, "electronic_permittivity": 2.52, "refractive_index_at_589_nm": 1.61, "refractive_index_at_589_nm_by_polarisation": {"at 24° from a": 1.51, "at 11° from c": 1.64, "at 47° from b": 1.67}, "birefringence_at_long_wavelengths": 0.14, "birefringence_at_589_nm": 0.153, "abbe_number": 41, "onset_of_direct_absorption_at_1_per_μm_eV": 5.51, "onset_above_band_gap_eV": 0.09, "onset_of_direct_absorption_at_10_per_μm_eV": 6.27, "direct_absorption_at_589_nm_per_μm": 0, "efficiency_of_an_ideal_solar_cell_0.5_μm_thick_by_direct_absorption_percent": 0.0}, "ground_state": {"method": "r²SCAN", "program": "dft", "energy_above_hull_meV_per_atom": 0, "magnetic_order": "none"}, "notes_on_the_results": {"notes": ["Every transition is moved up by 1.33 eV, which makes the least direct gap 5.45 eV, as in HSE06. The band gap in HSE06 is 5.43 eV, and without phonons nothing is absorbed between the two.", "The transition across r²SCAN's least direct gap, at a point near k = (0.36, 0.29, 0.12), is weak: its Kane energy 2|p|²/m is 0.01 eV, as a mean over polarisations. The first transition at that point whose mean Kane energy is 1 eV or more lies 1.43 eV higher.", "Some polarisation reaches 1 per μm at 5.47 eV, and at 6.26 eV all of them do, a spread of 0.79 eV. The first polarisation lies at 20° from c and the last at 11° from a, 85° apart. In between, the strongest absorption falls back to 0.88 per μm, at 5.88 eV.", "Up to 12 eV, the mean ε₂, smoothed by 0.1 eV, has peaks of 1.3 at 6.4 eV, 6.2 at 7.0 eV, 2.4 at 8.3 eV and 1.7 at 10.6 eV.", "The onsets share the error of HSE06's gap. In our tests on crystals other than halides to which it gave 4 to 6 eV, HSE06 missed 14 measured band gaps by 0.4 eV on average, nearly always too narrow, and 28 edges of absorption by as much, either way.", "The remaining notes are on the crystal's structure and ground state.", "The crystal's relaxation began in space group P1 with 40 atoms in the primitive cell, and ended within 0.03 Å of the higher symmetry of space group P-1."]}, "run_times": {"this_property": ["HSE06 single point with band energies (40 atoms, 12 k-points, bands at 8 k-points): 48 s on 32 vCPUs (AMD EPYC).", "r²SCAN single point with independent-particle optics (40 atoms, 36 k-points, 284 bands, k·p interpolation between the k-points): 1.8 min on 16 vCPUs (AMD EPYC).", "r²SCAN single point with independent-particle optics (40 atoms, 36 k-points, 1 k-point for the optics, 73 empty bands): 56 s on 16 vCPUs (AMD EPYC).", "Together these used 69 vCPU-minutes."]}}